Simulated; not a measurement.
{"formula": "LaSbO", "space_group": "C2/m", "property": "plasma frequency and Fermi velocity", "method": {"name": "r²SCAN", "program": "The DFT code and BoltzTraP2 26.3.1", "known_error": "In our tests on 28 metals, its plasma frequencies missed the measured ones by 13% in the median and were mostly too high, most of all in the magnets Fe and FeSn, at 1.7 and 2.6 times the measured."}, "caution": "Some of these results are doubtful; see the notes after them.", "values": {"plasma_frequency_eV": null, "rms_fermi_velocity_1e5_m_per_s": null, "resistivity_times_mean_free_path_1e-16_ohm_m2": null}, "structure": {"cell": {"a": 6.008, "b": 5.99, "c": 7.946, "beta": 91.96}, "sites": [["La", "4i", 0.244, 0, 0.8568], ["Sb", "4i", 0.2685, 0, 0.4447], ["O", "4g", 0, 0.2497, 0]], "relaxed_in": "r²SCAN", "starting_structure": "a calculated one from the Alexandria database"}, "ground_state": {"method": "r²SCAN", "program": "dft", "energy_above_hull_meV_per_atom": 7, "magnetic_order": "none"}, "notes_on_the_results": {"notes": ["The sums over the Fermi surface are at 300 K, without spin–orbit coupling. The plasma frequency is Drude's, unscreened. All electrons are taken to have one mean free path λ, which isn't calculated. Correlations that make electrons heavier are left out. The figures below failed a check, so they are only a guide, and aren't given as values.", "The plasma frequency is 1.79 eV along b, 0.43 at 2° from the normal to the bc plane and 0.12 at 2° from c, with a root mean square of 1.06. The root-mean-square velocity is 6.01 × 10⁵ m/s. On their own k-mesh, these sums have 0.028 states per eV and atom at the Fermi level.", "The resistivity times λ is 122 × 10⁻¹⁶ Ω m² along b, 1100 normal to the bc plane and 12000 along c, with a harmonic mean of 327. A product of over 999 isn't given as a value, since it is only rough, and the k-mesh's noise can make it far too low.", "With under 0.02 states per eV and atom at the Fermi level the sums are unsure, since the k-meshes may miss or misjudge such small pockets of carriers. The valence and conduction bands overlap by next to nothing, if at all, so the number of carriers depends strongly on the temperature.", "These figures aren't settled: between the two densest k-meshes that were used, the lowest, the middle and the highest plasma frequency differ by 0.07, 0.01 and 0.21 eV, and their root mean square by 11%.", "A plasma frequency under 0.2 eV may be mostly the k-mesh's noise.", "These figures fail our check of the slopes at some points, where the interpolated ones are about 10% too shallow.", "The remaining notes are on the crystal's structure and ground state.", "The ground state's bands, in r²SCAN, touch or overlap only slightly, and that functional can close a real gap."]}, "run_times": {"this_property": ["r²SCAN single point with band energies (6 atoms, 144 k-points, bands at 150 k-points): 16 s on 4 vCPUs (AMD EPYC).", "r²SCAN single point with band energies, 17 runs (6 atoms, 144 k-points): from 9 s (bands at 320 k-points) to 70 s (bands at 2,734 k-points) on 16 vCPUs (AMD EPYC), summing to 8.5 min.", "BoltzTraP2, band interpolation and Boltzmann transport, 4 runs (6 atoms, 3 bands): from 3 s (150 irreducible k-points) to 32 s (2,806 irreducible k-points) on 4 vCPUs (Intel Xeon), summing to 45 s.", "BoltzTraP2, band interpolation and Boltzmann transport, 2 runs (6 atoms, 3 bands): 1.9 min (7,944 irreducible k-points) and 15 min (16,400 irreducible k-points) on 32 vCPUs.", "Together these used 11 vCPU-hours."]}}